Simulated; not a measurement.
{"film": "amorphous In–Mg oxide (In:Mg = 5:1)", "defect": "a proton", "series": "Protons in whole cells of amorphous oxides, from film to film", "method": "Plane-wave PAW DFT in our DFT code, at the one k-point (¼, ¼, ¼) and at the film's own fixed lattice. r²SCAN found the structures, with the middle of a smooth cutoff at 330 eV in the searches and then at 540 eV. HSE06, DD-PBE0 and HISS are single points at those structures, at 510 eV. DD-PBE0 has 1/ε∞ = 0.254 of exact exchange, by the film's calculated ε∞, and HISS is a double range-separated hybrid. An even number of electrons was relaxed without spin, and then tested for a lower magnetic state in r²SCAN, but not in the hybrids. \"HSE06, relaxed\" has each structure converged again in HSE06. The search alone was at the k-point (½, ½, ½). A site is named by the metals about its O in the perfect film. The proton was relaxed from three starts on every O, and from more on the lower ones, with no anneal of the film. The hydride was relaxed in holes throughout the cell, and again about the lowest. A minimum or a hop wasn't kept if its atoms that move over 0.5 Å are 20 or more, and form a chain across the cell, and so join their own images. A glass can relax for good when it's disturbed. So at low or limiting minima the defect was undone and the film relaxed, and any gain of over 0.05 eV was added back there, and at each minimum that is nearer to that film than to the first. That test can miss a gain, so a low site may still owe some of its depth to one. It can also find a gain that a form hadn't taken, which puts that form too high. At −1, H was also searched throughout the cell as a hydroxyl beside two electrons that metals trap, mostly by drawing two metals together as the O between them made way, or by making room for a lone pair on any Sn, Sb or Ge. That search was at (¼, ¼, ¼), and passed over any form whose undoing left the glass itself lower. Each such form has its own correction for images. It had no hops, so how fast it arises is unknown. Hops between those minima were then tried in rounds, the likeliest to carry the flow first, by nudged elastic bands or from guessed saddles, and each saddle was converged and relaxed down both sides. It gets the lesser of their gains, and lies no lower than either. A converged elastic band also joins its own ends, at its top, and a low one that failed to was run longer, with twice the images. A band can step over a narrow saddle or a gain, or pass through a minimum or a hop that spans the cell, and so may join its ends too low. The search paired only minima whose O lie within 3.5 Å in the perfect film, and tried at most two hops between two O. But the film can shift two O together, so a last stage also allowed pairs whose O lie further apart, and any hop that was guessed to be low. It tried those that were likely to lower the way across, in up to six rounds. The long-range barrier is the top of the lowest way that was found from a site to its own periodic image, over the cell's lowest site, without the zero-point energy. The diffusivity D is that of one defect in equilibrium on the whole periodic network, as the mean of three axes. The search aims at the lowest way in any direction, so D is often that of one channel, which repeats from cell to cell. Rates are from harmonic transition-state theory with quantum modes and no thermal expansion, times Skodje and Truhlar's tunnelling factor for a parabolic barrier. A prefactor is one saddle's rate divided by exp(−barrier/kT), so it includes the zero-point energy, which the barrier leaves out. Every method's rate has r²SCAN's prefactor, in which any other mode within 15 cm⁻¹ of zero counts as 15. The modes are the whole cell's, at the search's settings. A site's share of the time includes its vibrations' free energy, and a rate from the lowest site counts only for that site's share. Only the sites and saddles that matter most were converged at 540 eV, and have their own hybrids and modes. The rest keep the search's energies, moved as those moved on average, though a hybrid can reorder them by a few tenths of an eV. A step's free energy is never taken as lower than that of either end. Where unconverged minima more than halved D in that way, the weightiest were converged too. A missed hop would make D too low, and a missed deeper site too high. A real film also has rarer and deeper sites than one cell, and other defects that trap, so fewer defects should move more slowly there. A formation energy has the Fermi level at the same method's conduction edge, with the atoms at rest, counts O from ½O₂ and H from ½H₂, and has Kumagai and Oba's correction for a charge's images, as the mean over the cell's converged structures at that charge. The level is the Fermi level at which the lowest forms that were found at the two charges tie, wherever they lie in the cell. It's counted from that edge, so one in the gap is negative. D at the edge is for the Fermi level at the conduction edge, if the proton freely becomes the cell's lowest hydride or, where that was searched, its lowest hydroxyl beside two trapped electrons, which are assumed not to move. It counts H's own three modes in each. A hydride can in fact hop, which may raise it by several decades where the (+1/−1) level is in the gap, while a lower form at −1 would lower it. A metal counts as bonded to O and to H within 2.65 and 2.45 Å for In and 2.65 and 2.45 Å for Mg. A bond to O is broken or made if it passes that by 0.15 Å on both sides.", "film's_making": "The film is modelled by 6 cubic and periodic cells of 145 atoms, with no surface and no hydrogen of their own. They're fully oxidised (In at +3, Mg at +2), so no cation dopes them, and they have no carriers. A learned potential cooled each from a melt, at 30 K/ps from 1,900 to 700 K, at no pressure. Its cations began mixed at random, and cells so small can't show whether they would separate. 2 more of this film's cells were dropped for beginning to crystallise. r²SCAN relaxed the cells to zero pressure, though a cube keeps a shear stress, mostly of 1 to 2 GPa, and aged them: it put a vacancy (neutral, and +2) or a proton at each O, or a hydride beside each metal atom, relaxed, undid that and relaxed again, and kept forms that were over 0.04 eV lower with no O–O or metal–metal bond. A wider search can still find lower ones. A sputtered or ALD film isn't made so, and its structure may differ.", "known_errors": "The following tests are of the same methods in amorphous In–Ga–Zn oxides, and not in this film. In six cells of different compositions, r²SCAN's search went on with more starts at every O and about 70% more hops, but within its limits on which minima it pairs. That moved the barrier by at most 0.04 eV (3%), and D at 300 °C by at most 0.4 of a decade. An anneal by a learned potential, of 32 ps at up to 900 K, then led to a deeper site in two, by 0.12 and 0.18 eV (9 and 15% of the barrier, and about a decade in D), or in all six, by up to 0.5, if changes that span the cell count. In 14 cells the lowest site and the two weightiest saddles were converged again in a cell eight times as large, in r²SCAN at the lower cutoff and with no new search. The heights of 27 saddles moved by 0.12 eV (root mean square; 9% of the mean barrier), and by up to 0.3, while 1 didn't converge. None of those cells was of lowered density. Some of a site's depth in a hybrid may be a gain of the film's that r²SCAN lacks. The remaining tests were of single hops in such films. At the full cutoff and with opposite finite differences, 12 hops' r²SCAN prefactors moved by 0.08 of a decade (root mean square; 20%), but the harmonic approximation itself wasn't tested. At the same structures, 31 r²SCAN barriers differed in VASP by 0.05 eV (root mean square; 6%). Against the RPA at the same structures, 36 barriers of defects with H were on average 12% lower in r²SCAN, and 7 to 8% in HSE06 and DD-PBE0, while HISS's scattered by 12%. For 24 of bare vacancies, the root mean square difference was 5% in HSE06 and DD-PBE0, 10% in r²SCAN and 14% in HISS.", "lab_check": "Nothing that this method gives for defects in this film has been checked against measurements. Against six measured amorphous oxides with Sn or Mg, HSE06's gaps were on average 31% too narrow, and HISS's and DD-PBE0's 12 and 15% off (root mean squares). What follows is of the same method in oxides of In, Ga and Zn alone. For H⁺ in crystalline In₂O₃, HSE06's diffusivity at 450 °C was 6 times the measured one, within our bar of 30 times, but its activation energy was 44% (0.21 eV) too high, which misses our bar of 25%. In amorphous InGaZnO₄, HSE06's diffusivity (a geometric mean of eight cells) was off from four measured ones by a factor of 12 (from the logarithms' root mean square), within the bar of 30, being about 12 times too low at 100 °C and 19 times too high at 400. Its activation energy was 54% (0.44 eV) over the slope through those four, which misses the bar of 25%, and the other methods' were 46 to 68% over. The search was widened after the first comparison, in which HSE06 had a factor of 14 and 61%. The four are from one study, by way of a later paper's figure, of films rich in H whose ratio we took to be 1:1:1, and don't lie on one line: deuterium's slope up to 200 °C is 0.89 eV, and H's from 300 °C is 1.29. In crystalline ZnO, where we set no bar as measured slopes disagree, HSE06's diffusivity at 300 °C was about 85 times two measured ones, which traps may lower. Models of films' anneals and transistors' drift that were built on like calculations have missed their tests against measurements.", "cell": {"name": "cell 6", "atoms": "In50 Mg10 O85", "side_Å": 12.35, "film's_density_g/cm³": 6.47, "defects_per_cm³": "5e+20"}, "search": "387 relaxations and 360 tried hops gave 309 minima and 267 saddles that were kept. Of those, 3 sites and 8 tops were converged at 540 eV and kept, which in r²SCAN at 300 °C have 99% of the defect's time and 54% of the resistance. The main ones are given.", "lowest_sites": [{"site": "O 144 (In3Mg)", "hydrogen": [{"nearest_O_Å": 0.982, "next_O_Å": 2.03, "between_those_O_Å": 2.93, "nearest_O's_metals": "In at 2.16 Å (5 O), In at 2.28 Å (5 O), Mg at 2.35 Å (6 O)", "Bader_charge_e": 0.61}], "film's_change": {"furthest_move": "In by 2.08 Å", "move_over_0.5_Å": "2 In, 4 O and 1 Mg", "bonds_broken": "5 In–O and 2 Mg–O", "bonds_made": "7 In–O and 1 Mg–O"}, "over_the_lowest_eV": {"r²SCAN": 0.0, "HSE06": 0.0, "DD-PBE0": 0.0, "HISS": 0.0, "HSE06, relaxed": 0.0}, "share_of_the_defect's_time_in_r²SCAN": {"100 °C": "73%", "400 °C": "60%"}}, {"site": "O 144 (In3Mg)", "hydrogen": [{"nearest_O_Å": 0.982, "next_O_Å": 2.04, "between_those_O_Å": 2.93, "nearest_O's_metals": "In at 2.15 Å (5 O), In at 2.30 Å (6 O), Mg at 2.34 Å (6 O)", "Bader_charge_e": 0.61}], "film's_change": {"furthest_move": "In by 2.03 Å", "move_over_0.5_Å": "2 In and 4 O", "bonds_broken": "5 In–O and 1 Mg–O", "bonds_made": "6 In–O"}, "over_the_lowest_eV": {"r²SCAN": 0.02, "HSE06": 0.05, "DD-PBE0": 0.05, "HISS": 0.09, "HSE06, relaxed": 0.06}, "share_of_the_defect's_time_in_r²SCAN": {"100 °C": "19%", "400 °C": "22%"}}], "lowest_way_across_in_r²SCAN": {"steps": 15, "sites": "O 66 (In3), O 129 (In3Mg), O 61 (In4), O 136 (In3), O 139 (In3), O 137 (In3Mg), O 100 (In2Mg2), O 133 (In3), O 88 (In3), O 66 (In3)"}, "limiting_steps": [{"step": "the proton turns on its O", "top": "a saddle", "sites": ["In3"], "H_moves_Å": 2.53, "film's_change": {"furthest_move": "O by 0.57 Å", "move_over_0.5_Å": "1 O"}, "hydrogen": [{"nearest_O_Å": 0.979, "next_O_Å": 1.92, "between_those_O_Å": 2.83, "nearest_O's_metals": "In at 2.20 Å (6 O), In at 2.36 Å (6 O), In at 2.48 Å (6 O)", "Bader_charge_e": 0.56}], "atoms_within_3.5_Å_of_the_moving_H_xyz": "H 0.00 0.00 0.00; O -0.08 -0.78 -0.59; O -0.25 0.92 1.67; In -0.30 -1.23 1.72; In 0.18 0.77 -2.14; In 1.21 2.28 1.02; O 0.86 2.42 -1.12; O -2.05 1.43 -1.30; O 2.84 0.24 -0.11; O -2.55 -1.20 1.10; O 1.78 -1.26 2.33; In 0.27 -3.21 -0.91; In -3.41 0.10 -0.38; O 0.17 -3.23 1.21; O 1.75 -0.53 -2.94", "imaginary_wavenumber_cm⁻¹": 428, "over_the_lowest_site_eV": {"r²SCAN": 1.58, "HSE06": 1.53, "DD-PBE0": 1.53, "HISS": 1.49, "HSE06, relaxed": 1.54}, "prefactor_from_r²SCAN's_lowest_site_THz": {"100 °C": 7.0, "200 °C": 6.8, "300 °C": 6.7, "400 °C": 6.7}, "share_of_the_network's_resistance_in_r²SCAN": {"100 °C": "20%", "400 °C": "18%"}, "sets_the_barrier_in": ["r²SCAN", "HSE06", "DD-PBE0", "HISS", "HSE06, relaxed"]}, {"step": "the proton turns on its O", "top": "a saddle", "sites": ["In2Mg2"], "H_moves_Å": 2.28, "film's_change": {"furthest_move": "Mg by 0.50 Å", "bonds_made": "1 Mg–O"}, "hydrogen": [{"nearest_O_Å": 0.97, "next_O_Å": 1.96, "between_those_O_Å": 2.78, "nearest_O's_metals": "Mg at 1.94 Å (4 O), In at 2.21 Å (5 O)", "Bader_charge_e": 0.56}], "atoms_within_3.5_Å_of_the_moving_H_xyz": "H 0.00 0.00 0.00; O 0.91 -0.34 -0.05; O -1.10 1.49 -0.63; Mg -1.90 -0.60 -0.85; Mg 1.64 0.59 1.49; O -1.93 -0.92 1.15; In 0.83 -0.32 -2.72; In 0.91 2.66 -0.71; In 1.99 -2.22 -0.46; O 1.88 1.30 -2.03; O -1.33 -0.26 -2.80; O -1.34 -2.64 -0.97; O 1.54 2.50 1.33; In -1.15 -0.34 3.04; O 0.75 0.44 3.18; O 1.02 -2.39 -2.32; O 1.94 -2.40 1.63", "imaginary_wavenumber_cm⁻¹": 452, "over_the_lowest_site_eV": {"r²SCAN": 1.67, "HSE06": 1.73, "DD-PBE0": 1.74, "HISS": 1.89, "HSE06, relaxed": 1.73}, "prefactor_from_r²SCAN's_lowest_site_THz": {"100 °C": 840.0, "200 °C": 670.0, "300 °C": 600.0, "400 °C": 560.0}, "share_of_the_network's_resistance_in_r²SCAN": {"100 °C": "22%", "400 °C": "1%"}}, {"step": "the proton moves to another O", "top": "a saddle", "sites": ["In3", "In4"], "H_moves_Å": 2.58, "film's_change": {"furthest_move": "In by 0.29 Å"}, "hydrogen": [{"nearest_O_Å": 1.187, "next_O_Å": 1.26, "between_those_O_Å": 2.44, "nearest_O's_metals": "In at 2.20 Å (6 O), In at 2.22 Å (5 O), In at 2.26 Å (5 O)", "Bader_charge_e": 0.6}], "atoms_within_3.5_Å_of_the_moving_H_xyz": "H 0.00 0.00 0.00; O 0.71 0.95 0.10; O -0.66 -1.05 -0.21; In 0.51 -1.16 -1.87; In -0.97 2.05 1.04; O -1.11 0.37 2.22; In -0.71 -1.71 1.81; In 2.36 0.09 1.27; O -2.14 1.68 -0.79; O 2.52 -0.86 -1.00; O 1.51 -1.70 2.08; O -1.54 -0.35 -2.76; In -0.93 1.69 -2.64; In 2.07 2.44 -0.91; O 0.16 3.02 -1.50; In -3.19 -0.10 -1.18", "imaginary_wavenumber_cm⁻¹": 812, "over_the_lowest_site_eV": {"r²SCAN": 1.67, "HSE06": 1.56, "DD-PBE0": 1.57, "HISS": 1.49, "HSE06, relaxed": 1.58}, "prefactor_from_r²SCAN's_lowest_site_THz": {"100 °C": 88.0, "200 °C": 40.0, "300 °C": 25.0, "400 °C": 18.0}, "share_of_the_network's_resistance_in_r²SCAN": {"100 °C": "11%", "400 °C": "7%"}}], "long-range_barrier_eV": {"r²SCAN": 1.58, "HSE06": 1.53, "DD-PBE0": 1.53, "HISS": 1.49, "HSE06, relaxed": 1.54}, "its_range_across_methods": {"eV": 0.09, "percent_of_their_mean": 6}, "that_barrier_plus_the_lowest_site's_formation_energy_eV": {"r²SCAN": -0.22, "HSE06": -0.14, "DD-PBE0": 0.17, "HISS": 0.17, "HSE06, relaxed": -0.12}, "level_(+1/−1)_between_the_lowest_forms,_with_H⁻_alone_at_−1,_from_the_conduction_edge_eV": {"r²SCAN": 1.55, "HSE06": 1.45, "DD-PBE0": 1.13, "HISS": 1.09, "HSE06, relaxed": 1.43}, "that_level_with_the_lower_of_H⁻_and_a_hydroxyl_beside_two_trapped_electrons_eV": {"r²SCAN": 1.19, "HSE06": 1.04, "DD-PBE0": 0.74, "HISS": 0.75, "HSE06, relaxed": 1.0}, "methods_agree_on_that_one's_sign": true, "note_on_it": "In r²SCAN, HSE06 and relaxed HSE06 it rests on a shallow trap, whose electrons the band may take in a larger cell.", "diffusivity": {"100 °C": {"log10_of_D_in_cm²/s": {"r²SCAN": -22.2, "HSE06": -21.8, "DD-PBE0": -21.9, "HISS": -21.5, "HSE06, relaxed": -21.9}, "range_in_decades": 0.7, "log10_of_D_at_the_edge": "the same", "proton's_over_deuteron's_in_r²SCAN": 2.2}, "200 °C": {"log10_of_D_in_cm²/s": {"r²SCAN": -17.9, "HSE06": -17.5, "DD-PBE0": -17.6, "HISS": -17.3, "HSE06, relaxed": -17.5}, "range_in_decades": 0.6, "log10_of_D_at_the_edge": "the same", "proton's_over_deuteron's_in_r²SCAN": 1.9}, "300 °C": {"log10_of_D_in_cm²/s": {"r²SCAN": -15.0, "HSE06": -14.6, "DD-PBE0": -14.7, "HISS": -14.5, "HSE06, relaxed": -14.7}, "range_in_decades": 0.5, "log10_of_D_at_the_edge": "the same", "proton's_over_deuteron's_in_r²SCAN": 1.8}, "400 °C": {"log10_of_D_in_cm²/s": {"r²SCAN": -13.0, "HSE06": -12.6, "DD-PBE0": -12.7, "HISS": -12.6, "HSE06, relaxed": -12.7}, "range_in_decades": 0.4, "log10_of_D_at_the_edge": "the same", "proton's_over_deuteron's_in_r²SCAN": 1.6}}, "Arrhenius_fit_of_D": {"activation_energy_eV": {"r²SCAN": 1.54, "HSE06": 1.52, "DD-PBE0": 1.53, "HISS": 1.49, "HSE06, relaxed": 1.54}, "log10_of_D0_in_cm²/s": {"r²SCAN": -1.5, "HSE06": -1.2, "DD-PBE0": -1.2, "HISS": -1.4, "HSE06, relaxed": -1.2}}, "notes": ["The defect was undone at 38 minima of charge +1, and the film gained under 0.05 eV at each.", "At 1 of these sites and saddles the modes failed, or didn't suit a minimum or a saddle, so the others' stand in."], "run_times": ["rough r²SCAN relaxations of a search, in our DFT code, 44 runs (145 atoms): 25 to 217 s each on 4 vCPUs (AMD EPYC, Intel Xeon).", "rough r²SCAN searches for saddles, from guesses or nudged elastic bands, with their descents, in our DFT code, 356 runs (146 atoms): 84 to 4,384 s each on 4 vCPUs (AMD EPYC, Intel Xeon).", "r²SCAN relaxation and single point, in our DFT code, 3 runs (146 atoms): 126 to 377 s each on 8 vCPUs (AMD EPYC, Intel Xeon).", "single points in HSE06, DD-PBE0, HISS, with the search for lower states, in our DFT code, 11 runs (146 atoms): 35 to 48 s each on one H100.", "HSE06 relaxation and single point, in our DFT code, 3 runs (146 atoms): 22 to 39 s each on one H100.", "the whole cell's rough r²SCAN force constants, by finite differences, in our DFT code, 8 runs (146 atoms): 1,289 to 6,900 s each on 16 vCPUs (AMD EPYC, Intel Xeon).", "r²SCAN saddle search and single point, in our DFT code, 8 runs (146 atoms): 159 to 511 s each on 8 vCPUs (AMD EPYC, Intel Xeon).", "HSE06 saddle search and single point, in our DFT code, 8 runs (146 atoms): 26 to 45 s each on one H100.", "the whole cell's rough r²SCAN force constants, by finite differences, in our DFT code, 3 runs (146 atoms): 115 to 162 s each on one H100.", "the molecule H₂ in each method, in our DFT code (2 atoms): 42 s on one H200."]}